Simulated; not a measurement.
{"formula": "BaFeN2", "space_group": "Cmce", "property": "surface energy and band edges", "of": {"face": "(0 1 0)", "termination": "Ba, with 2 N at 0.64 Å beneath it as cut"}, "method": {"name": "r²SCAN on a slab, with HSE06 for the band edges that are marked so", "program": "dft", "known_error": "Magnets with a gap are untested, and on ten faces of other crystals ionisation energies were on average 0.8 eV too low in r²SCAN and 0.4 eV off in HSE06, and up to 1.7 and 1.1 too low."}, "notes": ["The slab was started in the crystal's magnetic order, and no other was tried at the face.", "The band edges are the crystal's own, and leave out the face's states in the gap.", "The moments are sizes, for each element's outermost atoms, however deep those lie. Each is within a sphere whose radius is about 0.4 of its atom's shortest bond, so a change in that bond at the face changes the value by that alone.", "The slab's atoms weren't shaken in DFT, so any distortion that orders the orbitals at the face may have been missed. In our tests with a U on six faces whose ions have a choice of orbitals, shaking lowered two surface energies, by 12 and 23%.", "The slab is bare and stoichiometric. A learned potential (PET-OMat) chose its cut and starting positions, from which r²SCAN relaxed it, with its middle held. A reconstruction may have been missed.", "The remaining notes are on the crystal's structure and ground state.", "r²SCAN can choose the wrong magnetic order, or give one to a crystal that really has none."], "caution": "Some of these results are doubtful; see the notes after them.", "structure": {"cell": {"a": 5.784, "b": 11.34, "c": 7.709}, "sites": [["Ba", "8f", 0, 0.1609, 0.0619], ["Fe", "8f", 0, 0.0508, 0.6353], ["N", "8e", 0.25, 0.4002, 0.25], ["N", "8f", 0, 0.1092, 0.4111]], "relaxed_in": "r²SCAN", "starting_structure": "a calculated one, made by putting other elements into a structure from the Materials Project or the Crystallography Open Database and relaxing it with the learned potential PET-OMat", "slab": {"atoms": 48, "thickness_A": 17.0, "surface_cell": {"a": 5.78, "b": 7.71, "gamma": 90.0}}}, "values": {"surface_energy_J_per_m2": 0.54, "ionisation_energy_eV": 1.12, "electron_affinity_eV": 0.64, "ionisation_energy_hse06_eV": 1.71, "electron_affinity_hse06_eV": 0.26, "gap_at_face_eV": 0.38, "empty_surface_states_below_conduction_bottom_eV": 0.1, "tensile_surface_stress_averaged_over_directions_N_per_m": 1.1, "outer_atoms_move_out_from_slab_middle_A": {"Ba": -0.1}, "moment_within_spheres_of_topmost_atoms_μB": {"Fe": {"least": 0.75, "greatest": 2.45}}, "their_moment_within_spheres_in_the_crystal_μB": {"Fe": {"least": 0.82, "greatest": 2.51}}}, "ground_state": {"method": "r²SCAN", "program": "dft", "energy_above_hull_meV_per_atom": 0, "magnetic_order": "antiferromagnetic"}, "notes_on_the_results": {"notes": ["The ionisation energy lies outside the usual range, so it may be wrong.", "The lowest of the face's empty states lies only 0.74 eV under the vacuum level, and so may reach well outside the face.", "The cut breaks 17.9 Ba–N (2.84 to 3.38 Å) bonds per nm², besides 9.0 Ba–N (3.42 Å) contacts, for the two new faces together.", "Another cut of this face gives 0.77 J/m².", "The remaining notes are on the crystal's structure and ground state.", "Learned potentials relaxed some other structures of this formula and put them higher, and DFT didn't calculate them, so one may still be lower.", "In its magnetic order, a distortion shifts atoms by up to 0.06 Å, which is averaged out in the structure that is given.", "Without a U, the gap in r²SCAN of a compound with moments on an open d shell can be several times too narrow."]}, "run_times": {"this_property": ["The learned potential PET-OMat, first guess at the structure, which DFT may not use (16 atoms): 10 s on 4 vCPUs (AMD EPYC).", "The learned potential PET-OMat, screening and relaxations of candidate slabs, 3 runs (at most 96 atoms): from 1.7 min (1 face) to 5.3 min (13 faces) on 16 vCPUs, summing to 9.5 min.", "r²SCAN relaxation in a fixed cell, 11 runs (spin-polarised, cell with vacuum): from 68 s (48 atoms, 12 k-points, 7 steps) to 6.5 min (48 atoms, 35 k-points, 7 steps) on 16 vCPUs, summing to 33 min.", "r²SCAN single point, 19 runs (spin-polarised): from 22 s (32 atoms, 9 k-points, cell with vacuum) to 4.4 min (16 atoms, 960 k-points) on 16 vCPUs, summing to 30 min.", "HSE06 single point with band energies (16 atoms, 36 k-points, bands at 8 k-points, spin-polarised): 1.8 min on 16 vCPUs (Intel Xeon).", "r²SCAN single point with band energies (16 atoms, 36 k-points, bands at 1 k-point, spin-polarised): 42 s on 4 vCPUs (Intel Xeon).", "r²SCAN single point with band energies, 5 runs (spin-polarised): from 8 s (16 atoms, 90 k-points, bands at 1 k-point) to 8.6 min (96 atoms, 12 k-points, bands at 17 k-points, cell with vacuum) on 16 vCPUs, summing to 17 min.", "HSE06 single point, 5 runs (spin-polarised, cell with vacuum): from 4.5 min (32 atoms, 9 k-points) to 27 min (64 atoms, 6 k-points) on 16 vCPUs (Intel Xeon), summing to 53 min.", "Together these used 39 vCPU-hours.", "These runs were for 5 cuts of its faces together."]}}